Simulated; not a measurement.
{"formula": "SrAu5Al", "space_group": "I-4m2", "property": "Mössbauer parameters", "of": {"nucleus": "197Au"}, "method": {"name": "r²SCAN", "program": "dft", "known_error": "Those of linear gold(I) were 11 to 38% too small, and those of square-planar gold(III) up to 1.9 mm/s off, most of all where the measured one is near zero."}, "notes": ["Spin–orbit coupling is left out, which can move the gradients at and beside Au. In our tests it moved some heavy elements' by next to nothing, and Bi's in Bi₂Se₃ by over half.", "The line was fitted to shifts from −1.47 to +2.45 mm/s, so one outside that range may be further off."], "structure": {"cell": {"a": 7.176, "c": 5.327}, "sites": [["Sr", "2a", 0, 0, 0], ["Au", "2c", 0, 0.5, 0.25], ["Au", "8g", 0.3045, 0.3045, 0], ["Al", "2d", 0, 0.5, 0.75]], "relaxed_in": "r²SCAN", "starting_structure": "a guess, made by putting other elements into another crystal's structure, and relaxing or resizing it with learned potentials"}, "values": {"sites": {"Au1": {"isomer_shift_mm_per_s": null, "quadrupole_splitting_mm_per_s": 0.38, "Vzz_1e21_V_per_m2": 3.61, "asymmetry": 0, "Vzz_axis": "along c (towards a neighbouring Al)"}, "Au2": {"isomer_shift_mm_per_s": null, "quadrupole_splitting_mm_per_s": 1.69, "Vzz_1e21_V_per_m2": 15.0, "asymmetry": 0.63, "Vzz_axis": "at right angles to c (towards a neighbouring Sr)"}}}, "ground_state": {"method": "r²SCAN", "program": "dft", "energy_above_hull_meV_per_atom": 12, "magnetic_order": "none"}, "notes_on_the_results": {"notes": ["The parameters are for atoms at rest. Velocities are for the γ ray of 77.3 keV. The splitting has the sign of eQVzz, for the ground level's tabulated quadrupole moment Q of +547 mb (Stone, IAEA, INDC(NDS)-0833, 2021). A site's number counts its element's sites in the structure's order.", "At Au1 the isomer shift comes out as +0.61 mm/s.", "At Au2 the isomer shift comes out as +2.63 mm/s.", "By Löwdin's projections in the DFT code, Au1's d orbitals hold 9.70 electrons, and dxy + dx²−y² − (dxz + dyz)/2 − dz² is +0.08, with z along the axis of Vzz; Au2's d orbitals hold 9.71 electrons, and dxy + dx²−y² − (dxz + dyz)/2 − dz² is −0.02, with z along the axis of Vzz. These counts move charge from anions to cations, so they compare only between sites with like neighbours, and to about 0.03 electron. A positive imbalance makes Vzz more positive, but uneven p orbitals, which aren't counted, often outweigh it.", "The isomer shift is against a source in Pt, from the density at the nucleus by a straight line that is fitted to the measured shifts of 12 sites. It misses those by nearly a fifth of their range, so the shift isn't given as a value."]}, "run_times": {"this_property": ["r²SCAN single point with electric field gradients (7 atoms, 2,916 k-points): 60 s on 4 vCPUs (Intel Xeon).", "r²SCAN single point with electric field gradients on a coarser k-mesh as a check (7 atoms, 1,372 k-points): 52 s on 4 vCPUs (Intel Xeon).", "r²SCAN single point (7 atoms, 640 k-points): 21 s on 4 vCPUs (AMD EPYC).", "Together these used 8.9 vCPU-minutes."]}}